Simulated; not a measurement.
{"formula": "Hf3VFe8", "space_group": "R3m", "property": "Bader charges", "method": {"name": "r²SCAN, with Bader's analysis of the density", "program": "our DFT code", "known_error": "In our tests on over 100 crystals, our DFT code's and VASP's mean charges of an element differed by 0.01 e in the median, and by about 0.3 e at most, in perchlorates, where our DFT code's match a calculation with all the electrons."}, "notes": ["Sites are numbered by element in the order of the structure's list, and are given only where an element's atoms differ by 0.05 e or more.", "A Bader charge is not an oxidation state: in a salt it's usually smaller, and in an alloy it also counts how the atoms share the space.", "Our own script averages the atoms' charges, and gives any maximum of the density on a bond between two like atoms of a non-metal or metalloid to those atoms.", "Electrons between the atoms, as in an electride, count as an atom's unless the density has a maximum there.", "The values leave out spin–orbit coupling.", "The remaining notes are on the crystal's structure and ground state.", "r²SCAN puts the magnetic metals Cr, Fe and Co too low in energy beside many of their compounds, so one that has been made can seem unstable, most of all where that element is among its competing phases.", "r²SCAN can give a metal moments that are too large, or that the real one lacks, and can choose the wrong order."], "values": {"mean_charges_e": {"Hf": 1.35, "V": 0.76, "Fe": -0.6}, "charges_of_unlike_sites_e": {"Fe1": -0.55, "Fe2": -0.64, "Fe3": -0.61, "Fe4": -0.59}, "mean_basin_volumes_Å3": {"Hf": 14.2, "V": 12.7, "Fe": 14.2}}, "structure": {"cell": {"a": 4.926, "c": 24.103}, "sites": [["Hf", "3a", 0, 0, 0], ["Hf", "3a", 0, 0, 0.1264], ["Hf", "3a", 0, 0, 0.5042], ["V", "3a", 0, 0, 0.6278], ["Fe", "3a", 0, 0, 0.3143], ["Fe", "3a", 0, 0, 0.8148], ["Fe", "9b", 0.1665, 0.8335, 0.3972], ["Fe", "9b", 0.1672, 0.8328, 0.8987]], "relaxed_in": "r²SCAN", "starting_structure": "a calculated one from the Alexandria database"}, "ground_state": {"method": "r²SCAN", "program": "our DFT code", "energy_above_hull_meV_per_atom": 42, "magnetic_order": "ferrimagnetic"}, "run_times": {"this_property": ["Our DFT code, r²SCAN single point with Bader charges (12 atoms, 500 k-points, spin-polarised): 49 s on 16 vCPUs (AMD EPYC)."]}}